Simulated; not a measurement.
{"formula": "Rb2PtBrCl3", "space_group": "Amm2", "property": "band gap", "method": {"name": "HSE06, without phonons or spin–orbit coupling, but for the values that name the coupling", "program": "dft", "known_error": "We have no test on such crystals, and in our tests on nine compounds of Pd, Pt or Ir without moments, none an oxide, fluoride or chloride, HSE06 missed the measured gap by 0.3 eV on average, either way."}, "notes": ["If this gap lies between the filled and the empty d levels of Pt, excitations within that shell can absorb light far below it.", "The change that spin–orbit coupling makes to the gap is from HSE06 made self-consistent with it.", "Coordinates of k are in the reciprocal axes of the conventional cell."], "values": {"band_gap_eV": 3.24, "gap_type": "direct", "valence_top_at": "zone-boundary point k = (0, 1, 0)", "conduction_bottom_at": "zone-boundary point k = (0, 1, 0)", "least_direct_gap_eV": 3.24, "band_gap_with_spin_orbit_eV": 3.03, "least_direct_gap_with_spin_orbit_eV": 3.03}, "structure": {"cell": {"a": 4.365, "b": 10.426, "c": 9.891}, "sites": [["Rb", "4d", 0, 0.2402, 0], ["Pt", "2b", 0.5, 0, 0.2517], ["Br", "2b", 0.5, 0, 0.4984], ["Cl", "2b", 0.5, 0, 0.0161], ["Cl", "4e", 0.5, 0.222, 0.2509]], "relaxed_in": "r²SCAN+rVV10", "starting_structure": "a calculated one, made by putting other elements into a structure from the Materials Project or the Crystallography Open Database and relaxing it with the learned potential PET-OMat"}, "ground_state": {"method": "r²SCAN+rVV10", "program": "dft", "energy_above_hull_meV_per_atom": 35, "band_gap_eV": 2.06, "band_gap_with_spin_orbit_eV": 1.81, "magnetic_order": "none"}, "run_times": {"this_property": ["HSE06 single point with band energies (7 atoms, 54 k-points, bands at 4 k-points): 19 s on 16 vCPUs (Intel Xeon).", "HSE06 single point (7 atoms, 16 k-points): 8 s on 16 vCPUs (Intel Xeon).", "HSE06+SOC single point (7 atoms, 16 k-points): 26 s on 16 vCPUs (AMD EPYC).", "Together these used 14 vCPU-minutes."]}}